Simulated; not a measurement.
{"formula": "Rb3TaS4", "space_group": "Pnma", "property": "large polarons", "method": {"name": "r²SCAN+rVV10, by Fröhlich's model and Feynman's solution of it, from the band masses, the Born charges and the vibrations at Γ, with the response to a field in r²SCAN", "program": "dft", "known_error": "In our tests on six simple semiconductors and halides, the electrons' coupling lay within 20% of the value that follows from measurements in five (listed by Devreese, arXiv:cond-mat/0004497) and was half of it in CuCl (whose measured phonon we took from memory), and holes, edges of d or f bands and compounds of Pb, Bi or Po weren't tested."}, "notes": ["Spin–orbit coupling is left out. Where an edge is made of the levels of Ta, other than s levels, it can change that carrier's mass severalfold, and the other values change with the mass.", "Masses are in electron masses, at the polar phonons' energy from each band edge, and α is the Fröhlich coupling. The model leaves out short-range forces, which can trap a carrier whatever its α.", "The remaining notes are on the crystal's structure and ground state.", "The gap in r²SCAN+rVV10 is typically 20 to 30% too narrow, by our tests."], "caution": "Some of these results are doubtful; see the notes after them.", "structure": {"cell": {"a": 9.559, "b": 10.975, "c": 9.601}, "sites": [["Rb", "4c", 0.1422, 0.25, 0.0853], ["Rb", "8d", 0.0509, 0.5419, 0.29], ["Ta", "4c", 0.2179, 0.25, 0.5159], ["S", "4c", -0.0015, 0.25, 0.4226], ["S", "4c", 0.1999, 0.25, 0.7516], ["S", "8d", 0.1672, 0.5786, 0.9494]], "relaxed_in": "r²SCAN+rVV10", "starting_structure": "a calculated one from the Materials Project"}, "values": {"electron_frohlich_coupling": null, "electron_polaron_binding_meV": null, "electron_polaron_mass_m_e": null, "hole_frohlich_coupling": null, "hole_polaron_binding_meV": null, "hole_polaron_mass_m_e": null, "mean_longitudinal_polar_phonon_meV": null}, "ground_state": {"method": "r²SCAN+rVV10", "program": "dft", "energy_above_hull_meV_per_atom": 0, "magnetic_order": "none"}, "notes_on_the_results": {"notes": ["A polar vibration is so soft that the coupling depends on small errors in the forces. The lowest polar one lies at 38 cm⁻¹, and its kinetic energy is 41% Rb, 38% Ta and 21% S. Adding (2.5 meV)² to the square of each vibration's energy changes the coupling by more than our limit of 8%.", "ε∞ is 3.44 and ε₀ is 7.12, and 1/ε∞ − 1/ε₀, as a mean over directions, is 0.148. The longitudinal polar modes that screen most lie between 6 and 55 meV. One mean stands for them only roughly. Of all this, only ε∞ counts as a value.", "Electrons, at Γ: the conductivity mass is 2.5, and α uses ⟨√m⟩² = 2.7. Summed over the polar modes, α is 7.58, and with a mean phonon of 17 meV the length √(ħ/2mω) is 9.3 Å. The polaron is bound by 149 meV, and its mass is 84. By direction and band, the masses run from about 1.6 to 5.6 or more, so one mass stands for them only roughly. The polaron's binding and mass are unsure, since so strongly coupled a carrier may well trap itself and hop, which a large polaron's model doesn't describe. None of these numbers for the electrons counts as a value, since they rest on that soft vibration.", "Holes, at Γ: the conductivity mass is 2.2, and α uses ⟨√m⟩² = 2.3. Summed over the polar modes, α is 6.78, and with a mean phonon of 17 meV the length √(ħ/2mω) is 9.7 Å. The polaron is bound by 133 meV, and its mass is 54. With the band's anisotropy, the coupling is taken to add to the polaron's mass as α = 7.69 would in a round band. By direction and band, the masses run from about 1.6 to 5.7 or more, so one mass stands for them only roughly. The polaron's binding and mass are unsure, since so strongly coupled a carrier may well trap itself and hop, which a large polaron's model doesn't describe. None of these numbers for the holes counts as a value, since they rest on that soft vibration."]}, "run_times": {"this_property": ["r²SCAN+rVV10 finite-difference Γ-point phonons with their ground state (32 atoms, 3×3×3 k-mesh): 6.2 min on 16 vCPUs (AMD EPYC).", "r²SCAN DFPT permittivity and Born charges with their ground state (32 atoms, 3×3×3 k-mesh, further k-points of its own for the field's response): 38 s on 16 vCPUs (AMD EPYC).", "r²SCAN+rVV10 single point with band energies (32 atoms, 3×3×3 k-mesh, bands at 56 k-points): 35 s on 16 vCPUs (AMD EPYC).", "Together these used 2.0 vCPU-hours."]}}